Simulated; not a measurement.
{"formula": "C8H8CoN4O2S2", "space_group": "P2_1/c", "property": "surface energy and band edges", "of": {"face": "(0 1 0)", "termination": "H, with H at 0.60 Å and C at 0.84 Å beneath it as cut"}, "method": {"name": "r²SCAN+rVV10 on a slab, with HSE06 for the band edges that are marked so", "program": "dft", "known_error": "Magnets with a gap are untested, and on ten faces of other crystals ionisation energies were on average 0.8 eV too low in r²SCAN and 0.4 eV off in HSE06, and up to 1.7 and 1.1 too low."}, "notes": ["The slab was started in the crystal's magnetic order, and no other was tried at the face.", "Layers, chains or molecules can stay where the learned potential left them, with forces under the limit, so the outer atoms' moves are unsure.", "The moments are sizes, for each element's outermost atoms, however deep those lie. Each is within a sphere whose radius is about 0.4 of its atom's shortest bond, so a change in that bond at the face changes the value by that alone.", "The cut breaks no bond between nearest neighbours.", "The slab's atoms weren't shaken in DFT, so any distortion that orders the orbitals at the face may have been missed. In our tests with a U on six faces whose ions have a choice of orbitals, shaking lowered two surface energies, by 12 and 23%.", "The slab is bare and stoichiometric. A learned potential (PET-OMat) chose its cut and starting positions, from which r²SCAN+rVV10 relaxed it, with its middle held. A reconstruction may have been missed.", "The remaining notes are on the crystal's structure and ground state.", "Without a U, the gap in r²SCAN+rVV10 of a compound with moments on an open d shell can be several times too narrow.", "r²SCAN+rVV10 can choose the wrong magnetic order, or give one to a crystal that really has none."], "structure": {"cell": {"a": 5.693, "b": 14.158, "c": 6.802, "beta": 96.58}, "sites": [["Co", "2a", 0, 0, 0], ["C", "4e", 0.2151, 0.1662, 0.4506], ["C", "4e", 0.366, 0.0813, 0.4741], ["C", "4e", 0.4094, 0.5821, 0.9277], ["C", "4e", 0.4809, 0.1091, 0.0147], ["O", "4e", 0.0665, 0.5066, 0.804], ["N", "4e", 0.2781, 0.5026, 0.8996], ["N", "4e", 0.2875, 0.0792, 0.9905], ["H", "4e", 0.05, 0.1527, 0.5128], ["H", "4e", 0.1694, 0.1834, 0.2946], ["H", "4e", 0.3068, 0.2257, 0.5257], ["H", "4e", 0.3288, 0.646, 0.865], ["S", "4e", 0.2509, 0.6507, 0.4529]], "relaxed_in": "r²SCAN+rVV10", "starting_structure": "a measured one from the Crystallography Open Database", "slab": {"atoms": 200, "thickness_A": 28.3, "surface_cell": {"a": 5.69, "b": 14.13, "gamma": 73.0}}}, "values": {"surface_energy_J_per_m2": 0.12, "cleavage_energy_meV_per_A2": 14.5, "ionisation_energy_eV": 4.96, "electron_affinity_eV": 3.56, "ionisation_energy_hse06_eV": 5.9, "electron_affinity_hse06_eV": 3.14, "gap_at_face_eV": 1.41, "tensile_surface_stress_averaged_over_directions_N_per_m": 0.0, "outer_atoms_move_out_from_slab_middle_A": {"H": 0.01}, "moment_within_spheres_of_topmost_atoms_μB": {"Co": 2.44}, "their_moment_within_spheres_in_the_crystal_μB": {"Co": 2.44}}, "ground_state": {"method": "r²SCAN+rVV10", "program": "dft", "energy_above_hull_meV_per_atom": 371, "magnetic_order": "antiferromagnetic"}, "run_times": {"this_property": ["The learned potential PET-OMat, first guess at the structure, which DFT may not use (100 atoms): 32 s on 4 vCPUs (AMD EPYC).", "The learned potential PET-OMat, screening and relaxations of candidate slabs, 4 runs: from 9 s (at most 96 atoms) to 15 min (at most 200 atoms, 4 faces) on 16 vCPUs, summing to 20 min.", "r²SCAN+rVV10 relaxation in a fixed cell, 4 runs (6 k-points, spin-polarised, cell with vacuum): from 2.2 min (100 atoms, 11 steps) to 5.9 min (200 atoms, 11 steps) on 16 vCPUs (AMD EPYC), summing to 17 min.", "r²SCAN+rVV10 single point, 9 runs (spin-polarised): from 25 s (100 atoms, 3 k-points, cell with vacuum) to 4.9 min (200 atoms, 10 k-points, cell with vacuum) on 16 vCPUs (AMD EPYC), summing to 17 min.", "r²SCAN+rVV10 single point with band energies, 3 runs (spin-polarised): from 42 s (100 atoms, 8 k-points, bands at 1 k-point) to 8.4 min (200 atoms, 8 k-points, bands at 22 k-points, cell with vacuum) on 16 vCPUs (AMD EPYC), summing to 17 min.", "HSE06 single point with band energies (100 atoms, 6 k-points, bands at 1 k-point, spin-polarised): 2.3 min on 32 vCPUs (AMD EPYC).", "HSE06 single point, 2 runs (100 atoms, spin-polarised, cell with vacuum): 3.6 min (3 k-points) and 6.8 min (6 k-points) on 16 vCPUs (AMD EPYC).", "Together these used 23 vCPU-hours.", "These runs were for 2 cuts of its faces together."]}}